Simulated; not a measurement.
{"series": "On surfaces of HfF₄, B(CH₃)₃ hands one CH₃ to a metal atom, and leaves with one of the surface's halogen atoms", "what_changes": "the face or the site", "about": "These values are gathered from the members' own records, and the series may have further members that aren't given here. A pair of members is compared in the methods that have both. The methods disagree on it if two put it in opposite orders, each by more than any stated margin, and it's otherwise too close to tell if one is within that margin. Signs are counted likewise. A percentage is null where the mean size is within the margin. Agreement between methods doesn't show that they're right.", "quantities": [{"quantity": "the barrier from the lowest earlier minimum on the surface to the saddle, in eV", "methods_and_checks": ["A model of a step in thermal atomic layer etching. Materials and reagents are varied systematically, so this pair needn't be a known or workable etch. A star marks what is bound to the surface. Each gas is the one written molecule, though some would condense or form dimers, as those of Al and Ga do strongly. Plane-wave PAW DFT on slabs in the DFT code, with no zero-point terms. A learned potential proposed the structures, r²SCAN+rVV10 converged them, and any other method is a single point on those. This sort missed our check against the temperatures at which chlorosilanes begin to exchange Cl for F on fluoride powders, which tests only an order. Over 14 cases, the path's highest point over the free reagent in r²SCAN+rVV10 put 16 of 22 like pairs (73%) in the measured order, where the mark was 75% and chance gives 50%. No other reagent or sort of surface was tested. Si(CH₃)₄, which doesn't react, lay above SiCl₄ on 5 of the 5 fluorides that have both values, where the mark was 5 of 6. No single step's measured barrier was found. RPBE has no dispersion term, so can put a state that dispersion binds, as it does a large adsorbed molecule, far too high. The methods' agreement is therefore also counted without it. A search with twice the effort and another seed led DFT to a highest saddle or a product over 0.1 eV lower in 8 of 28 repeated cases (by up to 1.19 eV), and to another sort of outcome in 3. On bare oxides alone, it found a lower one in 4 of 7. "], "members": [{"member": "HfF₄(100)", "note": "F* + B(CH₃)₃ → CH₃* + BF(CH₃)₂. B goes to a terminal F of the same Hf atom. In r²SCAN+rVV10 this path's own products lie 0.7 eV above the saddle.", "r²SCAN+rVV10": 0.43, "HSE06-D3(BJ)": 0.51, "rev-vdW-DF2": 0.52, "RPBE": 0.76, "ωB97M-V": 0.43}, {"member": "amorphous HfF₄", "note": "F* + B(CH₃)₃ → CH₃* + BF(CH₃)₂. B goes to a terminal F of the same Hf atom. In r²SCAN+rVV10 this path's own products lie 0.6 eV above the saddle. Its own record lists a doubt.", "r²SCAN+rVV10": 0.56, "HSE06-D3(BJ)": 0.69, "rev-vdW-DF2": 0.73, "RPBE": 1.15, "ωB97M-V": 0.58}], "agreement": {"margin": 0.03, "all methods but RPBE": {"on_each_member's_sign": {"agree": 2, "disagree": 0}, "on_each_pair's_order": {"agree": 1, "disagree": 0}}, "all methods": {"on_each_member's_sign": {"agree": 2, "disagree": 0}, "on_each_pair's_order": {"agree": 1, "disagree": 0}}, "HSE06-D3(BJ) against r²SCAN+rVV10": {"on_each_member's_sign": {"agree": 2, "disagree": 0}, "on_each_pair's_order": {"agree": 1, "disagree": 0}, "mean_difference": 0.105, "mean_absolute_difference_as_percent_of_the_mean_size": 21.2, "mean_absolute_difference_in_changes_between_members_as_percent_of_their_mean_size": 38.5}, "rev-vdW-DF2 against r²SCAN+rVV10": {"on_each_member's_sign": {"agree": 2, "disagree": 0}, "on_each_pair's_order": {"agree": 1, "disagree": 0}, "mean_difference": 0.13, "mean_absolute_difference_as_percent_of_the_mean_size": 26.3, "mean_absolute_difference_in_changes_between_members_as_percent_of_their_mean_size": 61.5}, "ωB97M-V against r²SCAN+rVV10": {"on_each_member's_sign": {"agree": 2, "disagree": 0}, "on_each_pair's_order": {"agree": 1, "disagree": 0}, "mean_difference": 0.01, "mean_absolute_difference_as_percent_of_the_mean_size": 2.0, "mean_absolute_difference_in_changes_between_members_as_percent_of_their_mean_size": 15.4}, "RPBE against r²SCAN+rVV10": {"on_each_member's_sign": {"agree": 2, "disagree": 0}, "on_each_pair's_order": {"agree": 1, "disagree": 0}, "mean_difference": 0.46, "mean_absolute_difference_as_percent_of_the_mean_size": 92.9, "mean_absolute_difference_in_changes_between_members_as_percent_of_their_mean_size": 200.0}}}, {"quantity": "the largest rise on the whole way from the reactants to the products, any desorption included, in eV", "methods_and_checks": ["A model of a step in thermal atomic layer etching. Materials and reagents are varied systematically, so this pair needn't be a known or workable etch. A star marks what is bound to the surface. Each gas is the one written molecule, though some would condense or form dimers, as those of Al and Ga do strongly. Plane-wave PAW DFT on slabs in the DFT code, with no zero-point terms. A learned potential proposed the structures, r²SCAN+rVV10 converged them, and any other method is a single point on those. This sort missed our check against the temperatures at which chlorosilanes begin to exchange Cl for F on fluoride powders, which tests only an order. Over 14 cases, the path's highest point over the free reagent in r²SCAN+rVV10 put 16 of 22 like pairs (73%) in the measured order, where the mark was 75% and chance gives 50%. No other reagent or sort of surface was tested. Si(CH₃)₄, which doesn't react, lay above SiCl₄ on 5 of the 5 fluorides that have both values, where the mark was 5 of 6. No single step's measured barrier was found. RPBE has no dispersion term, so can put a state that dispersion binds, as it does a large adsorbed molecule, far too high. The methods' agreement is therefore also counted without it. A search with twice the effort and another seed led DFT to a highest saddle or a product over 0.1 eV lower in 8 of 28 repeated cases (by up to 1.19 eV), and to another sort of outcome in 3. On bare oxides alone, it found a lower one in 4 of 7. "], "members": [{"member": "HfF₄(100)", "note": "F* + B(CH₃)₃ → CH₃* + BF(CH₃)₂. B goes to a terminal F of the same Hf atom. In r²SCAN+rVV10 this path's own products lie 0.7 eV above the saddle.", "r²SCAN+rVV10": 1.12, "HSE06-D3(BJ)": 1.0, "rev-vdW-DF2": 0.96, "RPBE": 1.32, "ωB97M-V": 1.05}, {"member": "amorphous HfF₄", "note": "F* + B(CH₃)₃ → CH₃* + BF(CH₃)₂. B goes to a terminal F of the same Hf atom. In r²SCAN+rVV10 this path's own products lie 0.6 eV above the saddle. Its own record lists a doubt.", "r²SCAN+rVV10": 1.2, "HSE06-D3(BJ)": 1.15, "rev-vdW-DF2": 1.14, "RPBE": 1.28, "ωB97M-V": 1.12}], "agreement": {"margin": 0.03, "all methods but RPBE": {"on_each_member's_sign": {"agree": 2, "disagree": 0}, "on_each_pair's_order": {"agree": 1, "disagree": 0}}, "all methods": {"on_each_member's_sign": {"agree": 2, "disagree": 0}, "on_each_pair's_order": {"agree": 0, "disagree": 1}}, "HSE06-D3(BJ) against r²SCAN+rVV10": {"on_each_member's_sign": {"agree": 2, "disagree": 0}, "on_each_pair's_order": {"agree": 1, "disagree": 0}, "mean_difference": -0.085, "mean_absolute_difference_as_percent_of_the_mean_size": 7.3, "mean_absolute_difference_in_changes_between_members_as_percent_of_their_mean_size": 87.5}, "rev-vdW-DF2 against r²SCAN+rVV10": {"on_each_member's_sign": {"agree": 2, "disagree": 0}, "on_each_pair's_order": {"agree": 1, "disagree": 0}, "mean_difference": -0.11, "mean_absolute_difference_as_percent_of_the_mean_size": 9.5, "mean_absolute_difference_in_changes_between_members_as_percent_of_their_mean_size": 125.0}, "ωB97M-V against r²SCAN+rVV10": {"on_each_member's_sign": {"agree": 2, "disagree": 0}, "on_each_pair's_order": {"agree": 1, "disagree": 0}, "mean_difference": -0.075, "mean_absolute_difference_as_percent_of_the_mean_size": 6.5, "mean_absolute_difference_in_changes_between_members_as_percent_of_their_mean_size": 12.5}, "RPBE against r²SCAN+rVV10": {"on_each_member's_sign": {"agree": 2, "disagree": 0}, "on_each_pair's_order": {"agree": 0, "disagree": 1}, "mean_difference": 0.14, "mean_absolute_difference_as_percent_of_the_mean_size": 12.1, "mean_absolute_difference_in_changes_between_members_as_percent_of_their_mean_size": 150.0}}}, {"quantity": "the saddle's energy from the gas, in eV", "methods_and_checks": ["A model of a step in thermal atomic layer etching. Materials and reagents are varied systematically, so this pair needn't be a known or workable etch. A star marks what is bound to the surface. Each gas is the one written molecule, though some would condense or form dimers, as those of Al and Ga do strongly. Plane-wave PAW DFT on slabs in the DFT code, with no zero-point terms. A learned potential proposed the structures, r²SCAN+rVV10 converged them, and any other method is a single point on those. This sort missed our check against the temperatures at which chlorosilanes begin to exchange Cl for F on fluoride powders, which tests only an order. Over 14 cases, the path's highest point over the free reagent in r²SCAN+rVV10 put 16 of 22 like pairs (73%) in the measured order, where the mark was 75% and chance gives 50%. No other reagent or sort of surface was tested. Si(CH₃)₄, which doesn't react, lay above SiCl₄ on 5 of the 5 fluorides that have both values, where the mark was 5 of 6. No single step's measured barrier was found. RPBE has no dispersion term, so can put a state that dispersion binds, as it does a large adsorbed molecule, far too high. The methods' agreement is therefore also counted without it. A search with twice the effort and another seed led DFT to a highest saddle or a product over 0.1 eV lower in 8 of 28 repeated cases (by up to 1.19 eV), and to another sort of outcome in 3. On bare oxides alone, it found a lower one in 4 of 7. "], "members": [{"member": "HfF₄(100)", "note": "F* + B(CH₃)₃ → CH₃* + BF(CH₃)₂. B goes to a terminal F of the same Hf atom. In r²SCAN+rVV10 this path's own products lie 0.7 eV above the saddle.", "r²SCAN+rVV10": 0.01, "HSE06-D3(BJ)": 0.15, "rev-vdW-DF2": 0.29, "RPBE": 1.32, "ωB97M-V": 0.03}, {"member": "amorphous HfF₄", "note": "F* + B(CH₃)₃ → CH₃* + BF(CH₃)₂. B goes to a terminal F of the same Hf atom. In r²SCAN+rVV10 this path's own products lie 0.6 eV above the saddle. Its own record lists a doubt.", "r²SCAN+rVV10": 0.12, "HSE06-D3(BJ)": 0.24, "rev-vdW-DF2": 0.36, "RPBE": 1.28, "ωB97M-V": 0.16}], "agreement": {"margin": 0.03, "all methods but RPBE": {"on_each_member's_sign": {"agree": 1, "disagree": 0, "too_close_to_tell": 1}, "on_each_pair's_order": {"agree": 1, "disagree": 0}}, "all methods": {"on_each_member's_sign": {"agree": 1, "disagree": 0, "too_close_to_tell": 1}, "on_each_pair's_order": {"agree": 0, "disagree": 1}}, "HSE06-D3(BJ) against r²SCAN+rVV10": {"on_each_member's_sign": {"agree": 1, "disagree": 0, "too_close_to_tell": 1}, "on_each_pair's_order": {"agree": 1, "disagree": 0}, "mean_difference": 0.13, "mean_absolute_difference_as_percent_of_the_mean_size": 200.0, "mean_absolute_difference_in_changes_between_members_as_percent_of_their_mean_size": 18.2}, "rev-vdW-DF2 against r²SCAN+rVV10": {"on_each_member's_sign": {"agree": 1, "disagree": 0, "too_close_to_tell": 1}, "on_each_pair's_order": {"agree": 1, "disagree": 0}, "mean_difference": 0.26, "mean_absolute_difference_as_percent_of_the_mean_size": 400.0, "mean_absolute_difference_in_changes_between_members_as_percent_of_their_mean_size": 36.4}, "ωB97M-V against r²SCAN+rVV10": {"on_each_member's_sign": {"agree": 1, "disagree": 0, "too_close_to_tell": 1}, "on_each_pair's_order": {"agree": 1, "disagree": 0}, "mean_difference": 0.03, "mean_absolute_difference_as_percent_of_the_mean_size": 46.2, "mean_absolute_difference_in_changes_between_members_as_percent_of_their_mean_size": 18.2}, "RPBE against r²SCAN+rVV10": {"on_each_member's_sign": {"agree": 1, "disagree": 0, "too_close_to_tell": 1}, "on_each_pair's_order": {"agree": 0, "disagree": 1}, "mean_difference": 1.24, "mean_absolute_difference_as_percent_of_the_mean_size": 1900.0, "mean_absolute_difference_in_changes_between_members_as_percent_of_their_mean_size": 136.4}}}, {"quantity": "the adsorption energy, in eV", "methods_and_checks": ["A model of a step in thermal atomic layer etching. Materials and reagents are varied systematically, so this pair needn't be a known or workable etch. A star marks what is bound to the surface. Each gas is the one written molecule, though some would condense or form dimers, as those of Al and Ga do strongly. Plane-wave PAW DFT on slabs in the DFT code, with no zero-point terms. A learned potential proposed the structures, r²SCAN+rVV10 converged them, and any other method is a single point on those. This sort missed our check against the temperatures at which chlorosilanes begin to exchange Cl for F on fluoride powders, which tests only an order. Over 14 cases, the path's highest point over the free reagent in r²SCAN+rVV10 put 16 of 22 like pairs (73%) in the measured order, where the mark was 75% and chance gives 50%. No other reagent or sort of surface was tested. Si(CH₃)₄, which doesn't react, lay above SiCl₄ on 5 of the 5 fluorides that have both values, where the mark was 5 of 6. No single step's measured barrier was found. RPBE has no dispersion term, so can put a state that dispersion binds, as it does a large adsorbed molecule, far too high. The methods' agreement is therefore also counted without it. A search with twice the effort and another seed led DFT to a highest saddle or a product over 0.1 eV lower in 8 of 28 repeated cases (by up to 1.19 eV), and to another sort of outcome in 3. On bare oxides alone, it found a lower one in 4 of 7. "], "members": [{"member": "HfF₄(100)", "note": "F* + B(CH₃)₃ → CH₃* + BF(CH₃)₂.", "r²SCAN+rVV10": -0.42, "HSE06-D3(BJ)": -0.36, "rev-vdW-DF2": -0.24, "RPBE": 0.56, "ωB97M-V": -0.4}, {"member": "amorphous HfF₄", "note": "F* + B(CH₃)₃ → CH₃* + BF(CH₃)₂. Its own record lists a doubt.", "r²SCAN+rVV10": -0.44, "HSE06-D3(BJ)": -0.45, "rev-vdW-DF2": -0.38, "RPBE": 0.13, "ωB97M-V": -0.42}], "agreement": {"margin": 0.03, "all methods but RPBE": {"on_each_member's_sign": {"agree": 2, "disagree": 0}, "on_each_pair's_order": {"agree": 0, "disagree": 0, "too_close_to_tell": 1}}, "all methods": {"on_each_member's_sign": {"agree": 0, "disagree": 2}, "on_each_pair's_order": {"agree": 0, "disagree": 0, "too_close_to_tell": 1}}, "HSE06-D3(BJ) against r²SCAN+rVV10": {"on_each_member's_sign": {"agree": 2, "disagree": 0}, "on_each_pair's_order": {"agree": 0, "disagree": 0, "too_close_to_tell": 1}, "mean_difference": 0.025, "mean_absolute_difference_as_percent_of_the_mean_size": 8.1, "mean_absolute_difference_in_changes_between_members_as_percent_of_their_mean_size": null}, "rev-vdW-DF2 against r²SCAN+rVV10": {"on_each_member's_sign": {"agree": 2, "disagree": 0}, "on_each_pair's_order": {"agree": 0, "disagree": 0, "too_close_to_tell": 1}, "mean_difference": 0.12, "mean_absolute_difference_as_percent_of_the_mean_size": 27.9, "mean_absolute_difference_in_changes_between_members_as_percent_of_their_mean_size": null}, "ωB97M-V against r²SCAN+rVV10": {"on_each_member's_sign": {"agree": 2, "disagree": 0}, "on_each_pair's_order": {"agree": 0, "disagree": 0, "too_close_to_tell": 1}, "mean_difference": 0.02, "mean_absolute_difference_as_percent_of_the_mean_size": 4.7, "mean_absolute_difference_in_changes_between_members_as_percent_of_their_mean_size": null}, "RPBE against r²SCAN+rVV10": {"on_each_member's_sign": {"agree": 0, "disagree": 2}, "on_each_pair's_order": {"agree": 0, "disagree": 0, "too_close_to_tell": 1}, "mean_difference": 0.775, "mean_absolute_difference_as_percent_of_the_mean_size": 180.2, "mean_absolute_difference_in_changes_between_members_as_percent_of_their_mean_size": null}}}, {"quantity": "the reaction energy, in eV", "methods_and_checks": ["A model of a step in thermal atomic layer etching. Materials and reagents are varied systematically, so this pair needn't be a known or workable etch. A star marks what is bound to the surface. Each gas is the one written molecule, though some would condense or form dimers, as those of Al and Ga do strongly. Plane-wave PAW DFT on slabs in the DFT code, with no zero-point terms. A learned potential proposed the structures, r²SCAN+rVV10 converged them, and any other method is a single point on those. This sort missed our check against the temperatures at which chlorosilanes begin to exchange Cl for F on fluoride powders, which tests only an order. Over 14 cases, the path's highest point over the free reagent in r²SCAN+rVV10 put 16 of 22 like pairs (73%) in the measured order, where the mark was 75% and chance gives 50%. No other reagent or sort of surface was tested. Si(CH₃)₄, which doesn't react, lay above SiCl₄ on 5 of the 5 fluorides that have both values, where the mark was 5 of 6. No single step's measured barrier was found. RPBE has no dispersion term, so can put a state that dispersion binds, as it does a large adsorbed molecule, far too high. The methods' agreement is therefore also counted without it. A search with twice the effort and another seed led DFT to a highest saddle or a product over 0.1 eV lower in 8 of 28 repeated cases (by up to 1.19 eV), and to another sort of outcome in 3. On bare oxides alone, it found a lower one in 4 of 7. "], "members": [{"member": "HfF₄(100)", "note": "F* + B(CH₃)₃ → CH₃* + BF(CH₃)₂.", "r²SCAN+rVV10": 0.7, "HSE06-D3(BJ)": 0.64, "rev-vdW-DF2": 0.73, "RPBE": 0.81, "ωB97M-V": 0.65}, {"member": "amorphous HfF₄", "note": "F* + B(CH₃)₃ → CH₃* + BF(CH₃)₂. Its own record lists a doubt.", "r²SCAN+rVV10": 0.76, "HSE06-D3(BJ)": 0.7, "rev-vdW-DF2": 0.76, "RPBE": 0.85, "ωB97M-V": 0.7}], "agreement": {"margin": 0.03, "all methods but RPBE": {"on_each_member's_sign": {"agree": 2, "disagree": 0}, "on_each_pair's_order": {"agree": 0, "disagree": 0, "too_close_to_tell": 1}}, "all methods": {"on_each_member's_sign": {"agree": 2, "disagree": 0}, "on_each_pair's_order": {"agree": 0, "disagree": 0, "too_close_to_tell": 1}}, "HSE06-D3(BJ) against r²SCAN+rVV10": {"on_each_member's_sign": {"agree": 2, "disagree": 0}, "on_each_pair's_order": {"agree": 1, "disagree": 0}, "mean_difference": -0.06, "mean_absolute_difference_as_percent_of_the_mean_size": 8.2, "mean_absolute_difference_in_changes_between_members_as_percent_of_their_mean_size": 0.0}, "rev-vdW-DF2 against r²SCAN+rVV10": {"on_each_member's_sign": {"agree": 2, "disagree": 0}, "on_each_pair's_order": {"agree": 0, "disagree": 0, "too_close_to_tell": 1}, "mean_difference": 0.015, "mean_absolute_difference_as_percent_of_the_mean_size": 2.1, "mean_absolute_difference_in_changes_between_members_as_percent_of_their_mean_size": 50.0}, "ωB97M-V against r²SCAN+rVV10": {"on_each_member's_sign": {"agree": 2, "disagree": 0}, "on_each_pair's_order": {"agree": 1, "disagree": 0}, "mean_difference": -0.055, "mean_absolute_difference_as_percent_of_the_mean_size": 7.5, "mean_absolute_difference_in_changes_between_members_as_percent_of_their_mean_size": 16.7}, "RPBE against r²SCAN+rVV10": {"on_each_member's_sign": {"agree": 2, "disagree": 0}, "on_each_pair's_order": {"agree": 1, "disagree": 0}, "mean_difference": 0.1, "mean_absolute_difference_as_percent_of_the_mean_size": 13.7, "mean_absolute_difference_in_changes_between_members_as_percent_of_their_mean_size": 33.3}}}]}